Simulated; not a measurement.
{"formula": "Ni14PdPt", "space_group": "Amm2", "property": "band gap", "method": {"name": "HSE06, without phonons or spin–orbit coupling", "program": "dft", "known_error": "In our tests HSE06 closed several narrow gaps, of up to 0.3 eV, and an optical one of 0.75 eV. A zero can also be false where the real crystal has a lower symmetry."}, "notes": ["The remaining notes are on the crystal's structure and ground state.", "r²SCAN can give a metal moments that are too large, or that the real one lacks, and can choose the wrong order."], "values": {"band_gap_eV": 0.0}, "structure": {"cell": {"a": 8.205, "b": 5.091, "c": 8.66}, "sites": [["Ni", "2a", 0, 0, -0.0002], ["Ni", "2a", 0, 0, 0.5], ["Ni", "4c", 0.243, 0, 0.1657], ["Ni", "4c", 0.2445, 0, 0.6656], ["Ni", "4d", 0, 0.2494, 0.7492], ["Ni", "4e", 0.5, 0.2499, 0.0863], ["Ni", "8f", 0.24, 0.2498, 0.9198], ["Pd", "2b", 0.5, 0, 0.3371], ["Pt", "2b", 0.5, 0, 0.8372]], "relaxed_in": "r²SCAN", "starting_structure": "a calculated one from the Alexandria database"}, "ground_state": {"method": "r²SCAN", "program": "dft", "energy_above_hull_meV_per_atom": 46, "band_gap_eV": 0.0, "band_gap_with_spin_orbit_eV": 0.0, "magnetic_order": "ferromagnetic"}, "notes_on_the_results": {"notes": ["Neither spin has a gap at the Fermi level in HSE06."]}, "run_times": {"this_property": ["HSE06 single point with band energies (16 atoms, 108 k-points, bands at 12 k-points, spin-polarised): 6.5 min on 16 vCPUs (Intel Xeon).", "HSE06 single point (16 atoms, 108 k-points, spin-polarised): 8.4 min on 16 vCPUs (Intel Xeon).", "Together these used 4.0 vCPU-hours."]}}